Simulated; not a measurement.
{"formula": "YCrO4", "space_group": "I4_1/a", "property": "refractive index and optical absorption", "method": {"name": "r²SCAN+U by independent particles, moved to HSE06's gap, without excitons, local fields, phonons or spin–orbit coupling", "program": "dft", "known_error": "We have no test on magnets, and in our tests on 54 other crystals with direct gaps over 1.2 eV, it missed the refractive index measured below the gap by 3% on average."}, "notes": ["HSE06 can hold up moments and open a false gap in a compound that is really a metal, as many with one d electron or a mixed valence are.", "The onsets share the error of HSE06's gap. In our tests on 44 magnetic insulators of 3d metals, HSE06 missed the measured gap, mostly an edge of absorption, by 0.7 eV on average, and was usually too wide.", "The remaining notes are on the crystal's structure and ground state.", "A real form can lie above another if it is made at high pressure or temperature. DFT can also misrank two forms, as r²SCAN puts rutile above anatase, and hcp Co above bcc.", "r²SCAN+U can choose the wrong magnetic order, or give one to a crystal that really has none."], "caution": "Some of these results are doubtful; see the notes after them.", "values": {"refractive_index_at_long_wavelengths": 2.2, "electronic_permittivity": 4.84, "refractive_index_at_589_nm": 2.31, "refractive_index_at_589_nm_by_polarisation": {"across c": 2.35, "along c": 2.22}, "birefringence_at_long_wavelengths": 0.105, "birefringence_at_589_nm": 0.128, "abbe_number": null, "onset_of_direct_absorption_at_1_per_μm_eV": 2.61, "onset_above_band_gap_eV": 0.42, "onset_of_direct_absorption_at_10_per_μm_eV": 4.1, "direct_absorption_at_589_nm_per_μm": 0, "efficiency_of_an_ideal_solar_cell_0.5_μm_thick_by_direct_absorption_percent": 6.2}, "structure": {"origin_choice": 2, "cell": {"a": 5.002, "c": 11.254}, "sites": [["Y", "4a", 0, 0.25, 0.125], ["Cr", "4b", 0, 0.25, 0.625], ["O", "16f", 0.1428, 0.0069, 0.2976]], "relaxed_in": "r²SCAN+U (U = 1 eV on Cr)", "starting_structure": "a calculated one from the Materials Project"}, "ground_state": {"method": "r²SCAN+U", "program": "dft", "energy_above_hull_meV_per_atom": 10, "magnetic_order": "antiferromagnetic", "kind_of_order_is_decided_in_this_method": false}, "notes_on_the_results": {"notes": ["Every transition is moved up by 1.75 eV, which makes the least direct gap 2.61 eV, as in HSE06. The band gap in HSE06 is 2.19 eV, and without phonons nothing is absorbed between the two.", "The transition across r²SCAN+U's least direct gap, at Γ, is forbidden or nearly so: its Kane energy 2|p|²/m is under 0.01 eV. No transition at that point up to 3.0 eV higher has a mean Kane energy of 1 eV.", "Up to 10 eV, the mean ε₂, smoothed, has peaks of 1.1 at 2.7 eV, 3.9 at 4.5 eV, 4.8 at 6.6 eV and 7.1 at 8.3 eV.", "The mean index rises by 0.2034 from 656 to 486 nm, for an Abbe number of 6.4, which doesn't count, since the crystal absorbs at or near those wavelengths.", "Sunlight (AM1.5G) offers 10.9 mA/cm² above the band gap of 2.19 eV, of which a film 500 nm thick on a mirror, with no reflection at its front, absorbs 3.6 by direct transitions. With only the radiative loss of a perfect absorber with that gap, a film's efficiency would be 6.2%. With so indirect a gap a real film also absorbs with a phonon's help, as silicon does, and could be far more efficient. That is as uncertain as the absorption near the edge.", "The shift exceeds the gap that it corrects, so the strength of the absorption near the edge is uncertain. Where that absorption is strong, the index is uncertain too, even at long wavelengths. In a magnet one shift for all transitions is crude, and those within an ion's own shell, which colour many such crystals, are missing.", "The remaining notes are on the crystal's structure and ground state.", "The crystal lies 10 meV per atom above another structure of this formula, a measured one (COD 1008143) in space group I4_1/amd.", "The magnetic order is undecided, since the lowest states are too close to rank with confidence.", "The gap depends on the order: in r²SCAN+U and on the same k-points, another state, with a net moment of 1.0 μB per formula unit, has a gap that is 0.28 eV narrower.", "In our tests on oxides of tetravalent or pentavalent Cr, so narrow a gap in r²SCAN with a U was typically a quarter of HSE06's. So it may be several times too narrow, though the only one that we could set against measurement was too wide."]}, "run_times": {"this_property": ["HSE06 single point with band energies, 2 runs (12 atoms, 4×4×4 k-mesh, bands at 1 k-point, spin-polarised): 39 to 42 s each on 16 vCPUs (AMD EPYC).", "r²SCAN+U single point with independent-particle optics, 2 runs (12 atoms, 256 k-points, spin-polarised): 69 s (1 k-point for the optics, 36 empty bands) and 10 min (53 empty bands) on 4 vCPUs (AMD EPYC).", "Together these used 66 vCPU-minutes."]}}